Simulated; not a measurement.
{"material": "Na(110) on WC-ended W₂C(110) (ζ-Fe₂N structure)", "family": "metal films on conducting carbides and nitrides", "design": {"metal": "Na(110)", "substrate": "W2C(110):WC"}, "interface": "Na(110) on WC-ended W₂C(110) (ζ-Fe₂N structure)", "metal_structure": "bcc", "model": "A clean film on a clean face, at 0 K. It is strained to a common cell with at least six of its atoms to a layer, and never to a smaller one or a multiple of that, even where the two lattices match, so it usually meets the face at many different sites. The work of adhesion is the work to part them, or twice the metal's surface energy if that is less. The contact angle follows from it by the Young–Dupré equation.", "method": "r²SCAN+rVV10 with PAW at 450 eV, in the DFT code. The learned potential PET-MAD searched for the face's reconstruction and the film's placing, and DFT relaxed the lowest that it found, with the ceramic's lower half held and the film's outer layers rigid. There is no dipole correction. Each material's crystal and surface energy, and an insulator's band edges, were calculated once beforehand, and aren't among this design's timed runs.", "check_against_measurements": {"summary": "The work of adhesion was compared with published wetting, mostly read at second hand (Samsonov 1980, Xiao 1996, Nicholas 1998, Frage 2002, and others). Nearly all is of liquid drops, whose works were divided by 0.78, the median ratio of the liquids' measured tensions to the calculated surface energies. Only six pairs on these crystals were scored, too few for a verdict. Changes between Ag, Cu, Co and Ni on TiN were 0.89 J/m² off, against 1.68 for predicting none. The one change of substrate was 2.7 J/m² off, against a single doubtful angle for Co on ZrN, so the least change is supported only for a change of metal. On TiN and TiC, Ag, Cu, Co and Sn came out 0.5 to 1.2 J/m² too high. Pairs that reacted in the laboratory or were disputed were left out, though some are allowed here, such as Co on TiC. The angle was not scored, and the height is unchecked. Those six are all on the rock salt structure. Two that were found later, Cu on Mo₂C and Ag on Ti₂SnC, were missed by 0.1 and 0.2 J/m². The second was calculated to wet fully, so its value is just twice silver's surface energy. The other structures are unchecked, as are films of Sb, Bi and compounds.", "properties": {"work of adhesion": {"bar": "missed, with an error in a change of 1.30 J/m² where at most 0.45 was allowed, on 4 independent changes where 8 were needed", "least_change_taken_as_resolved": "1.5 J/m²"}}}, "known_limit": "The work to part is the strained film's, while the metal's surface energy is the unstrained one. The contact angle, the cap on the work of adhesion and any interface energy therefore mix the two, and may be biased where the strain changes the film's area by over 5%, as it does in this cell. The size of that bias wasn't calculated.", "warnings": ["This face's ending names its highest atoms, or an ionic crystal's highest cation, which needn't make up its whole outer plane."], "caution": "Some of these results are doubtful; see the notes after them.", "work_of_adhesion_J_per_m2": 0.53, "work_to_part_J_per_m2": 1.58, "work_to_part_before_sides_relax_J_per_m2": 1.8, "work_to_part_by_PET_MAD_J_per_m2": 1.33, "given_back_as_sides_relax_J_per_m2": {"film": 0.16, "ceramic": 0.05}, "contact_angle_degrees": 0, "metal_surface_energy_J_per_m2": 0.26, "ceramic_surface_energy_mean_of_both_faces_J_per_m2": 3.34, "first_layer_above_highest_ceramic_atom_angstrom": 1.69, "first_layer_to_nearest_ceramic_atom": {"Na–W": {"least_angstrom": 3.09, "mean_angstrom": 3.23, "film_atoms": 6, "film_atoms_near_the_least": 6, "near_means_within_angstrom": 0.35}, "Na–C": {"least_angstrom": 2.43, "mean_angstrom": 2.54, "film_atoms": 6, "film_atoms_near_the_least": 6, "near_means_within_angstrom": 0.35}}, "in_the_top_angstrom_of_a_cell_of_the_bare_face": "2 C and 2 W", "area_angstrom2": 79.8, "film_principal_strains": [0.0533, 0.0078], "angle_as_laid_between_film_shortest_in_plane_bond_and_face_shortest_repeat_degrees": 20.3, "k_mesh": [3, 3, 1], "crystals": ["W₂C is indexed in Pbcn, with a = 4.710 Å, b = 6.064 Å, c = 5.195 Å, as DFT relaxed it. It started from the Materials Project's entry mp-2034, which PET-MAD relaxed first."], "structure_relaxed_by_PET_MAD": {"cell_angstrom": [[-7.679, 0.0, 0.0], [0.0, -10.39, 0.0], [0.0, 0.0, 32.008]], "elements": ["W", "W", "W", "W", "C", "C", "C", "C", "C", "C", "C", "C", "W", "W", "W", "W", "W", "W", "W", "W", "W", "W", "W", "W", "W", "W", "W", "W", "C", "C", "C", "C", "C", "C", "C", "C", "W", "W", "W", "W", "W", "W", "W", "W", "W", "W", "W", "W", "W", "W", "W", "W", "C", "C", "C", "C", "C", "C", "C", "C", "W", "W", "W", "W", "W", "W", "W", "W", "W", "W", "W", "W", "Na", "Na", "Na", "Na", "Na", "Na", "Na", "Na", "Na", "Na", "Na", "Na", "Na", "Na", "Na", "Na", "Na", "Na", "Na", "Na", "Na", "Na", "Na", "Na"], "positions_angstrom": [[-4.642, -3.177, 5.8], [-4.642, -8.372, 5.8], [-0.802, -4.616, 5.801], [-0.802, -9.812, 5.801], [-6.541, -3.981, 5.5], [-6.541, -9.176, 5.5], [-2.702, -3.813, 5.501], [-2.702, -9.008, 5.501], [-4.028, -1.305, 6.342], [-4.028, -6.5, 6.342], [-0.188, -1.293, 6.342], [-0.188, -6.488, 6.342], [-5.946, -0.465, 6.638], [-5.946, -5.66, 6.638], [-2.106, -2.133, 6.638], [-2.106, -7.328, 6.638], [-3.294, -4.827, 7.41], [-3.294, -10.022, 7.41], [-7.132, -2.967, 7.411], [-7.132, -8.162, 7.411], [-4.407, -2.178, 8.35], [-4.407, -7.373, 8.35], [-0.568, -0.42, 8.35], [-0.568, -5.616, 8.35], [-5.637, -4.79, 9.237], [-5.637, -9.985, 9.237], [-1.797, -3.002, 9.237], [-1.797, -8.198, 9.237], [-3.704, -3.923, 9.292], [-3.704, -9.118, 9.292], [-7.544, -3.87, 9.292], [-7.544, -9.065, 9.292], [-1.036, -1.299, 10.202], [-1.036, -6.494, 10.202], [-4.876, -1.299, 10.202], [-4.876, -6.494, 10.202], [-2.965, -0.422, 10.249], [-2.965, -5.617, 10.249], [-6.804, -2.176, 10.249], [-6.804, -7.371, 10.249], [-0.288, -4.781, 11.193], [-0.282, -9.98, 11.186], [-4.125, -3.008, 11.188], [-4.129, -8.207, 11.192], [-1.566, -2.179, 12.056], [-1.572, -7.376, 12.05], [-5.4, -0.42, 12.058], [-5.406, -5.612, 12.051], [-2.717, -4.856, 13.012], [-2.726, -10.06, 13.023], [-6.567, -2.925, 13.026], [-6.555, -8.126, 13.01], [-0.794, -3.903, 12.996], [-0.791, -9.108, 12.969], [-4.638, -3.883, 12.978], [-4.636, -9.084, 13.0], [-4.411, -1.208, 15.795], [-4.337, -6.322, 15.818], [-0.571, -1.391, 15.794], [-0.509, -6.672, 15.812], [-7.647, -0.409, 13.969], [-7.629, -5.618, 13.954], [-3.812, -2.189, 13.97], [-3.792, -7.37, 13.955], [-5.206, -4.755, 14.738], [-5.222, -9.928, 14.779], [-1.373, -3.056, 14.776], [-1.357, -8.23, 14.722], [-6.263, -2.144, 15.55], [-6.176, -7.316, 15.541], [-2.428, -0.462, 15.538], [-2.347, -5.663, 15.526], [-0.97, -1.92, 18.153], [-4.918, -0.585, 18.114], [-3.847, -3.484, 17.248], [-3.451, -8.152, 17.237], [0.274, -4.833, 17.276], [-7.705, -9.463, 17.207], [0.411, 0.292, 20.828], [-3.225, 0.341, 20.768], [-2.433, -3.277, 20.832], [-1.429, -6.663, 20.155], [-6.154, -3.236, 20.514], [-5.39, -6.879, 19.774], [-0.966, -1.495, 23.531], [-4.805, -1.495, 23.531], [-3.525, -4.959, 23.531], [-2.245, -8.422, 23.531], [0.314, -4.959, 23.531], [-6.085, -8.422, 23.531], [0.314, 0.236, 26.508], [-3.525, 0.236, 26.508], [-2.245, -3.227, 26.508], [-0.966, -6.69, 26.508], [-6.085, -3.227, 26.508], [-4.805, -6.69, 26.508]]}, "structure_relaxed_by_DFT": {"cell_angstrom": [[-7.679, 0.0, 0.0], [0.0, -10.39, 0.0], [0.0, 0.0, 32.008]], "elements": ["W", "W", "W", "W", "C", "C", "C", "C", "C", "C", "C", "C", "W", "W", "W", "W", "W", "W", "W", "W", "W", "W", "W", "W", "W", "W", "W", "W", "C", "C", "C", "C", "C", "C", "C", "C", "W", "W", "W", "W", "W", "W", "W", "W", "W", "W", "W", "W", "W", "W", "W", "W", "C", "C", "C", "C", "C", "C", "C", "C", "W", "W", "W", "W", "W", "W", "W", "W", "W", "W", "W", "W", "Na", "Na", "Na", "Na", "Na", "Na", "Na", "Na", "Na", "Na", "Na", "Na", "Na", "Na", "Na", "Na", "Na", "Na", "Na", "Na", "Na", "Na", "Na", "Na"], "positions_angstrom": [[-4.642, -3.177, 5.8], [-4.642, -8.372, 5.8], [-0.802, -4.616, 5.801], [-0.802, -9.812, 5.801], [-6.541, -3.981, 5.5], [-6.541, -9.176, 5.5], [-2.702, -3.813, 5.501], [-2.702, -9.008, 5.501], [-4.028, -1.305, 6.342], [-4.028, -6.5, 6.342], [-0.188, -1.293, 6.342], [-0.188, -6.488, 6.342], [-5.946, -0.465, 6.638], [-5.946, -5.66, 6.638], [-2.106, -2.133, 6.638], [-2.106, -7.328, 6.638], [-3.294, -4.827, 7.41], [-3.294, -10.022, 7.41], [-7.132, -2.967, 7.411], [-7.132, -8.162, 7.411], [-4.407, -2.178, 8.35], [-4.407, -7.373, 8.35], [-0.568, -0.42, 8.35], [-0.568, -5.616, 8.35], [-5.637, -4.79, 9.237], [-5.637, -9.985, 9.237], [-1.797, -3.002, 9.237], [-1.797, -8.198, 9.237], [-3.704, -3.923, 9.292], [-3.704, -9.118, 9.292], [-7.544, -3.87, 9.292], [-7.544, -9.065, 9.292], [-1.036, -1.299, 10.202], [-1.036, -6.494, 10.202], [-4.876, -1.299, 10.202], [-4.876, -6.494, 10.202], [-2.965, -0.422, 10.249], [-2.965, -5.617, 10.249], [-6.804, -2.176, 10.249], [-6.804, -7.371, 10.249], [-0.289, -4.784, 11.168], [-0.285, -9.982, 11.161], [-4.126, -3.006, 11.162], [-4.129, -8.204, 11.168], [-1.591, -2.155, 12.073], [-1.596, -7.35, 12.068], [-5.431, -0.442, 12.072], [-5.434, -5.638, 12.069], [-2.724, -4.838, 12.998], [-2.734, -10.044, 12.999], [-6.572, -2.943, 12.997], [-6.565, -8.147, 12.995], [-0.812, -3.9, 12.981], [-0.812, -9.104, 12.956], [-4.652, -3.884, 12.962], [-4.654, -9.088, 12.98], [-4.426, -1.211, 15.81], [-4.396, -6.33, 15.829], [-0.581, -1.378, 15.815], [-0.563, -6.66, 15.819], [-7.656, -0.429, 13.939], [-7.648, -5.635, 13.933], [-3.816, -2.17, 13.944], [-3.817, -7.351, 13.93], [-5.205, -4.756, 14.728], [-5.202, -9.939, 14.765], [-1.356, -3.042, 14.764], [-1.364, -8.229, 14.718], [-6.261, -2.119, 15.508], [-6.208, -7.309, 15.5], [-2.42, -0.483, 15.504], [-2.377, -5.675, 15.485], [-0.966, -1.973, 18.136], [-4.93, -0.565, 18.102], [-3.841, -3.431, 17.22], [-3.483, -8.19, 17.198], [0.294, -4.824, 17.242], [-7.726, -9.501, 17.21], [0.447, 0.316, 20.776], [-3.175, 0.319, 20.704], [-2.458, -3.286, 20.792], [-1.331, -6.65, 20.175], [-6.17, -3.218, 20.544], [-5.26, -6.826, 19.896], [-0.966, -1.493, 23.45], [-4.805, -1.493, 23.45], [-3.526, -4.956, 23.45], [-2.246, -8.42, 23.45], [0.314, -4.956, 23.45], [-6.085, -8.42, 23.45], [0.314, 0.239, 26.427], [-3.526, 0.239, 26.427], [-2.246, -3.225, 26.427], [-0.966, -6.688, 26.427], [-6.085, -3.225, 26.427], [-4.805, -6.688, 26.427]]}, "work_of_adhesion_is_capped": "The calculated work to part is larger than the metal's own work of cohesion, so the work of adhesion is the latter. The work to part is the interface's, and a margin of under about 0.1 J/m² doesn't settle which would break first.", "notes_on_the_results": {"warnings": ["The first layer's atoms have moved sideways against one another by 1.1 Å in rms, so that layer has turned or rearranged under the rest of the film, and the results are for that structure. In PET-MAD this placing takes 1.33 J/m² to part, against a median of 1.32 for all 16."]}, "run_times": ["search of a film's placings with PET-MAD (96 atoms): 67 s on 16 vCPUs (AMD EPYC).", "r²SCAN+rVV10 relaxation of a slab, 5 runs (24 to 96 atoms): 18 to 167 s each on 16 vCPUs (AMD EPYC)."]}